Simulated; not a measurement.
{"formula": "KEu(SO4)2", "space_group": "P-3m1", "property": "magnetic ground state among collinear orders", "method": {"name": "r²SCAN", "program": "dft", "known_error": "On compounds whose moments are Eu's in our tests, it told rightly whether a magnet has a net moment or is an antiferromagnet in 40 of 65, gave a net moment to 25 of the 51 antiferromagnets, and gave moments to all 6 that have no magnetic order. Its competing phases and elements may have used any of our builds. Put on one zero, their energies agreed within 0.13 meV per atom in nine of ten, but about one magnetic run in fifty ended in another state."}, "notes": ["The moments are spins alone, and a site's is that within a sphere whose radius is about 0.4 of its atom's shortest bond.", "r²SCAN puts Eu's filled 4f levels too high, which narrows the gap of a compound of divalent Eu or closes it, and its volume can be 5% too small. It also binds trivalent Eu too weakly, by about 0.6 eV for each Eu atom beyond its usual error, in our test against measurement.", "Beside the open 4f shell of trivalent Ce, Eu or Yb, the gap in r²SCAN usually opens at the 4f levels, and was 4 to 8 times too narrow in our tests on five oxides."], "caution": "Some of these results are doubtful; see the notes after them.", "values": {"magnetic_order": "ferromagnetic", "kind_of_order_is_decided_in_this_method": false, "net_moment_μB_per_formula_unit": 6.0, "magnetisation_T": 0.35, "site_moments_μB": {"Eu": 5.98}, "list_of_orders": [{"order": "parallel spins", "energy_meV_per_magnetic_atom": 0}, {"order": "spins opposed in none of the Eu–Eu pairs at 5.48 Å and all at 7.68 Å", "energy_meV_per_magnetic_atom": 0.0}, {"order": "spins opposed in 2/3 of the Eu–Eu pairs at 5.48 Å and all at 7.68 Å", "energy_meV_per_magnetic_atom": 0.6}, {"order": "spins opposed in 2/3 of the Eu–Eu pairs at 5.48 Å and none at 7.68 Å", "energy_meV_per_magnetic_atom": 0.6}]}, "structure": {"cell": {"a": 5.48, "c": 7.684}, "sites": [["K", "1a", 0, 0, 0], ["Eu", "1b", 0, 0, 0.5], ["S", "2d", "1/3", "2/3", 0.2417], ["O", "2d", "1/3", "2/3", 0.0537], ["O", "6i", 0.1869, 0.8131, 0.311]], "relaxed_in": "r²SCAN", "starting_structure": "a calculated one, made by putting other elements into a structure from the Materials Project or the Crystallography Open Database and relaxing it with the learned potential PET-OMat"}, "ground_state": {"method": "r²SCAN", "program": "dft", "energy_above_hull_meV_per_atom": 44}, "notes_on_the_results": {"notes": ["By their coarse meshes of k-points, the list's energies can be several meV off.", "The lowest orders that were compared lie within 1 meV per magnetic atom of each other, so in this method the crystal would order only below about 10 K, if at all, unless other pairs of spins couple more strongly.", "The crystal lies 44 meV per atom above another structure of this formula, one built by analogy with a form of KNdS₂O₈, in space group P-1.", "Its Eu has a moment of about 6 μB, which marks it as trivalent, or nearly so. The real trivalent ion has no moment in its ground state, since its orbital moment, which is left out here, cancels its spin. r²SCAN also puts its one empty majority-spin 4f level at or just above the Fermi level, which closes any real gap or makes it far too narrow.", "The magnetic order is undecided, since the lowest states are too close to rank with confidence. One of them has opposed spins and no net moment, and the values are for another.", "This is the lowest state found from four collinear starts. The list's distances and energies, per Eu, are from rougher runs with fewer k-points, on the structure relaxed from parallel spins. With the full k-points, and relaxed only where that promised a gain, the best other state lies within 0.1 meV per Eu of it. In the rougher runs, an opposed order at +0.6 meV per Eu has a gap in r²SCAN that is 0.13 eV wider than parallel spins'."]}}